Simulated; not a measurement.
{"material": "amorphous Si₉₁Mg₉ oxynitride with 82% N", "family": "silicate glasses and oxynitrides", "design": {"base": "Si", "second": "Mg", "second_percent": 9, "third": null, "third_percent": 0, "fourth": null, "fourth_percent": 0, "nitrogen": 82}, "nominal_atomic_percent": {"Mg": 3.82, "N": 47.17, "O": 10.36, "Si": 38.65}, "method": "One cell of this glass, which learned potentials quenched from the melt and DFT then relaxed. One cell's values scatter about the glass's. Springs kept the hot anions from pairing. So fast a quench leaves more disorder than a real glass has, and the composition may really crystallise or unmix. VASP then calculated the cells in r²SCAN+rVV10 at one k-point, without spin. A cell counts as relaxed if no force is over 0.15 eV/Å. A learned potential proposes how the ions follow a strain or a field, and directions in which it slides are pinned. That can leave one cell's modulus a fifth too high. The moduli are Voigt's averages, an upper bound. Neighbours are counted within 1.32 times the cation's usual distance to its three nearest anions, and their means are over the cations. The mean bond length averages each kind of bond's median. The formation energy is from the elements' crystals and molecules, whose runs had their own cutoff and k-meshes, with no correction. The electrons' responses are plain r²SCAN's. The spectrum is of independent electrons on a finer mesh, with the empty bands raised by HSE06's shift. Tauc's line is fitted where α is 30,000 to 200,000 per cm, and no gap is given where it ends well below the cells' lowest transitions. The index is at 633 nm, from ε∞ in a finite field, with that spectrum's dispersion.", "check_against_measurements": {"summary": "Against measurements on dense films and bulk glasses of oxides and oxynitrides, this method's mean error, and its root-mean-square error in a change, were: density 1% low and 5% (45 cases); Young's modulus 18% low and 21% (29 cases); index 1% high and 3% (34 cases); dielectric constant κ 3% low and 37% (76 cases); Tauc gap 13% low and 23% (31 cases, and 1 with no value). Over amorphous materials of all sorts, they were 1% high and 2% for 50 bond lengths, and 1% high and 13% for 53 coordination numbers. No formation energy or thermal conductivity was compared.", "properties": {"density": {"bar": "met", "least_change_taken_as_resolved": "12%"}, "Young's modulus": {"bar": "missed, with an error in a change of 21% (23% among films), against a bar of 11% and 64% for predicting no change", "least_change_taken_as_resolved": "26%"}, "refractive index": {"bar": "missed, with an error in a change of 4.1% among films, against a bar of 3.5% and 19% for predicting no change", "least_change_taken_as_resolved": "7%"}, "dielectric constant κ": {"bar": "missed, with an error in a change of 37% (45% among films), against a bar of 15% and 90% for predicting no change", "least_change_taken_as_resolved": "45%"}, "Tauc gap": {"bar": "missed, with an error in a change of 23%, against a bar of 9% and 39% for predicting no change", "least_change_taken_as_resolved": "26%"}, "mean bond length": {"bar": "missed, with an error in a change of 2.7% among films, against a bar of 2% and 22% for predicting no change", "least_change_taken_as_resolved": "4%"}, "mean coordination number": {"bar": "missed, with an error in a change of 13% (15% among films), against a bar of 10% and 69% for predicting no change", "least_change_taken_as_resolved": "17%"}}}, "atoms_in_the_cell": {"Mg": 3, "N": 46, "O": 10, "Si": 38}, "density_g_per_cm3": 2.869, "youngs_modulus_gpa": 218.583, "mean_coordination": 4.049, "mean_bond_length_angstrom": 1.761, "formation_energy_ev_per_atom": -1.372, "static_dielectric_constant": 7.68, "refractive_index": 1.925, "tauc_gap_ev": 4.521, "bulk_modulus_gpa": 146.844, "shear_modulus_gpa": 87.3, "electronic_dielectric_constant": 3.608, "hse06_gap_between_levels_at_gamma_ev": 4.151, "failures": [], "structure_from_the_learned_potential": {"cubic_cell_side_angstrom": 10.408, "positions_angstrom": {"Mg": [[0.626, 6.583, 6.849], [8.11, 5.538, 9.512], [6.297, 8.091, 8.543]], "N": [[1.434, 4.319, 1.475], [9.43, 8.498, 0.338], [0.629, 3.245, 3.914], [4.104, 0.302, 5.952], [9.997, 5.943, 0.247], [7.042, 8.295, 6.576], [8.885, 3.928, 8.778], [6.17, 10.05, 4.163], [2.665, 5.758, 9.967], [9.598, 7.192, 2.79], [4.644, 0.47, 1.083], [3.144, 8.62, 7.537], [2.341, 1.385, 2.813], [8.6, 9.911, 2.196], [3.272, 4.087, 3.599], [4.681, 1.787, 3.517], [9.825, 8.239, 5.723], [3.648, 9.338, 3.228], [5.285, 9.95, 8.693], [1.157, 4.29, 8.821], [9.049, 4.25, 2.334], [8.466, 3.389, 5.001], [0.87, 7.314, 8.67], [6.432, 2.086, 5.429], [10.337, 1.827, 1.624], [10.273, 5.678, 5.212], [9.276, 9.842, 7.557], [7.97, 1.779, 7.619], [4.589, 4.308, 1.532], [8.792, 0.485, 5.022], [7.347, 6.017, 1.06], [5.215, 6.482, 7.509], [6.342, 4.036, 3.631], [6.465, 4.022, 7.047], [5.108, 6.665, 0.241], [6.284, 4.364, 9.452], [6.012, 7.662, 2.886], [2.846, 6.784, 2.034], [6.58, 8.828, 0.267], [7.739, 1.762, 2.647], [4.693, 7.619, 5.304], [8.56, 7.234, 8.488], [0.117, 1.689, 8.683], [8.385, 0.648, 10.229], [1.072, 9.404, 2.099], [2.783, 0.975, 7.935]], "O": [[2.01, 1.105, 0.234], [6.926, 5.757, 5.347], [1.09, 0.192, 5.841], [0.141, 3.351, 6.577], [2.52, 2.4, 5.513], [2.604, 6.065, 7.023], [3.908, 4.14, 8.104], [3.042, 8.409, 10.208], [1.129, 9.756, 9.142], [1.443, 7.7, 4.148]], "Si": [[10.136, 4.027, 5.161], [5.767, 5.085, 0.54], [10.296, 7.129, 4.409], [7.437, 3.327, 8.26], [6.782, 4.07, 5.354], [1.093, 5.098, 10.377], [9.93, 8.684, 1.96], [0.193, 3.429, 2.294], [4.833, 3.464, 3.07], [4.037, 10.176, 7.609], [2.31, 8.304, 2.889], [8.093, 9.497, 0.467], [5.316, 0.986, 4.903], [3.896, 0.588, 2.555], [1.559, 0.894, 9.104], [6.265, 7.411, 1.333], [2.499, 0.979, 6.236], [3.803, 7.258, 6.739], [7.702, 0.228, 3.629], [6.177, 7.007, 6.017], [5.273, 10.003, 10.334], [10.327, 3.319, 8.193], [9.991, 9.978, 5.954], [5.378, 4.837, 8.018], [2.967, 4.981, 2.159], [2.038, 8.471, 8.864], [9.889, 7.362, 9.564], [3.447, 6.969, 0.425], [7.984, 1.766, 5.888], [7.855, 3.352, 3.264], [8.598, 8.276, 7.105], [1.301, 0.755, 1.663], [2.616, 5.049, 8.397], [8.804, 1.198, 1.441], [2.261, 2.726, 3.953], [8.977, 5.878, 1.722], [9.043, 0.81, 8.563], [5.13, 8.624, 3.879]]}}, "structure_relaxed_by_dft": {"cubic_cell_side_angstrom": 10.402, "positions_angstrom": {"Mg": [[0.62, 6.58, 6.852], [8.1, 5.535, 9.505], [6.291, 8.083, 8.539]], "N": [[1.429, 4.325, 1.477], [9.435, 8.492, 0.344], [0.626, 3.241, 3.911], [4.106, 0.307, 5.952], [9.979, 5.936, 0.245], [7.03, 8.303, 6.556], [8.874, 3.943, 8.736], [6.17, 10.039, 4.154], [2.66, 5.754, 9.959], [9.591, 7.179, 2.789], [4.645, 0.471, 1.085], [3.146, 8.61, 7.541], [2.337, 1.382, 2.828], [8.605, 9.9, 2.204], [3.268, 4.088, 3.605], [4.683, 1.789, 3.518], [9.827, 8.236, 5.724], [3.649, 9.332, 3.222], [5.29, 9.953, 8.684], [1.152, 4.29, 8.817], [9.038, 4.238, 2.323], [8.464, 3.39, 4.997], [0.863, 7.309, 8.667], [6.443, 2.075, 5.417], [10.33, 1.823, 1.619], [10.269, 5.673, 5.221], [9.272, 9.836, 7.549], [7.958, 1.77, 7.618], [4.585, 4.313, 1.539], [8.802, 0.487, 5.012], [7.338, 6.01, 1.058], [5.208, 6.471, 7.498], [6.336, 4.03, 3.633], [6.441, 4.004, 7.032], [5.103, 6.667, 0.232], [6.278, 4.357, 9.443], [6.006, 7.644, 2.883], [2.839, 6.781, 2.032], [6.58, 8.827, 0.269], [7.736, 1.756, 2.646], [4.681, 7.61, 5.294], [8.527, 7.247, 8.492], [0.115, 1.692, 8.679], [8.374, 0.643, 10.222], [1.074, 9.4, 2.103], [2.785, 0.976, 7.937]], "O": [[2.016, 1.108, 0.24], [6.933, 5.754, 5.355], [1.099, 0.193, 5.84], [0.151, 3.338, 6.569], [2.531, 2.409, 5.519], [2.595, 6.061, 7.01], [3.899, 4.132, 8.094], [3.02, 8.406, 10.211], [1.121, 9.756, 9.135], [1.445, 7.691, 4.146]], "Si": [[10.135, 4.022, 5.157], [5.759, 5.083, 0.537], [10.292, 7.121, 4.411], [7.423, 3.321, 8.246], [6.784, 4.069, 5.351], [1.087, 5.099, 10.372], [9.933, 8.672, 1.966], [0.191, 3.423, 2.289], [4.824, 3.466, 3.07], [4.036, 10.166, 7.604], [2.312, 8.301, 2.886], [8.096, 9.485, 0.471], [5.318, 0.978, 4.9], [3.896, 0.588, 2.56], [1.559, 0.9, 9.105], [6.26, 7.406, 1.326], [2.505, 0.986, 6.239], [3.799, 7.251, 6.733], [7.698, 0.23, 3.631], [6.172, 7.009, 6.007], [5.302, 10.027, 10.324], [10.321, 3.319, 8.183], [9.992, 9.972, 5.951], [5.368, 4.825, 8.011], [2.96, 4.977, 2.164], [2.03, 8.469, 8.86], [9.871, 7.36, 9.555], [3.441, 6.965, 0.424], [7.99, 1.76, 5.884], [7.848, 3.347, 3.259], [8.584, 8.278, 7.096], [1.305, 0.76, 1.668], [2.61, 5.044, 8.391], [8.8, 1.193, 1.44], [2.26, 2.724, 3.957], [8.966, 5.871, 1.722], [9.041, 0.807, 8.558], [5.13, 8.616, 3.87]]}}, "run_times": ["melt and quench on the learned potential PET-MAD-S 1.6 (with VASP's single points, to correct its pressure), 5 runs (99 to 101 atoms): 6,084 to 7,688 s each on 4 vCPUs (AMD EPYC).", "r²SCAN+rVV10 relaxation in VASP, 6 runs (97 to 101 atoms): 164 to 398 s each on 16 vCPUs (AMD EPYC, Intel Xeon).", "r²SCAN response to a field in VASP, 4 runs (97 to 101 atoms): 509 to 838 s each on 16 vCPUs (AMD EPYC, Intel Xeon).", "r²SCAN+rVV10 force constants in VASP, 4 runs (97 to 101 atoms): 297 to 389 s each on 16 vCPUs (AMD EPYC, Intel Xeon).", "r²SCAN+rVV10 elastic constants in VASP, 6 runs (97 to 101 atoms): 520 to 752 s each on 16 vCPUs (AMD EPYC, Intel Xeon).", "HSE06 levels in VASP, 4 runs (97 to 101 atoms): 86 to 117 s each on 16 vCPUs (AMD EPYC, Intel Xeon).", "r²SCAN optical spectrum in VASP, 4 runs (97 to 101 atoms): 307 to 663 s each on 16 vCPUs (AMD EPYC, Intel Xeon).", "melt and quench on the learned potential PET-MAD-S 1.6 (97 atoms): 3,723 s on 4 vCPUs (AMD EPYC)."]}